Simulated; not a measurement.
{"series": "Permittivity and gap: rutile TiO₂ with n times 1 Mg for Ti and 2 interstitial H, in the lowest arrangement found, stress-free", "what_changes": "the share", "about": "These values are gathered from the members' own records, and the series may have further members that aren't given here. A pair of members is compared in the methods that have both. The methods disagree on it if two put it in opposite orders, each by more than any stated margin, and it's otherwise too close to tell if one is within that margin. Signs are counted likewise. A percentage is null where the mean size is within the margin. Agreement between methods doesn't show that they're right.", "quantities": [{"quantity": "1000 over the mean static permittivity", "methods_and_checks": [{"for": ["n = 0"], "about": "DFT in VASP at 0 K, in small ordered cells, from structures that the learned potential PET-MAD proposed. Each functional has its own relaxations. A ferroelectric cell's permittivity is that of one frozen domain. So a dopant or strain that makes it more polar can lower it here, and yet raise it at room temperature, by bringing the Curie point nearer. No such permittivity has a check against measurements. Of the checks against measurements that bear on such cells, r²SCAN+rVV10 passed 1 and missed 2, as the members' records say. Undoped rutile TiO₂ is much too soft here. Its permittivity in r²SCAN+rVV10 is about 270 along a and 440 along c, against a measured 90 and 167 at room temperature, and 115 and 251 at 4 K (Samara and Peercy). So it probably turns polar too readily with strain or dopants. In PBEsol even the stress-free crystal distorts, by its vibration at (½, ½, ¼), which the real one doesn't."}, {"for": ["n = 1 in 16 formula units, Ti₁₅MgH₂O₃₂", "n = 1 in 8 formula units, Ti₇MgH₂O₁₆"], "about": "DFT in VASP at 0 K, in small ordered cells, from structures that the learned potential PET-MAD proposed. Each functional has its own relaxations. A ferroelectric cell's permittivity is that of one frozen domain. So a dopant or strain that makes it more polar can lower it here, and yet raise it at room temperature, by bringing the Curie point nearer. No such permittivity has a check against measurements. Of the checks against measurements that bear on such cells, r²SCAN+rVV10 passed 1 and missed 3, as the members' records say. It missed the check of changes with doping and alloying. A doped cell is one arrangement in one shape of cell, either of which can decide the sign of a change. Undoped rutile TiO₂ is much too soft here. Its permittivity in r²SCAN+rVV10 is about 270 along a and 440 along c, against a measured 90 and 167 at room temperature, and 115 and 251 at 4 K (Samara and Peercy). So it probably turns polar too readily with strain or dopants. In PBEsol even the stress-free crystal distorts, by its vibration at (½, ½, ¼), which the real one doesn't."}], "members": [{"member": "n = 0", "note": "Its own record lists a doubt.", "r²SCAN+rVV10": 3.1, "PBEsol": 2.1, "LDA": 4.1}, {"member": "n = 1 in 16 formula units, Ti₁₅MgH₂O₃₂", "note": "By formal charges, its ions' shifts give a polarisation in µC/cm² of 0 in r²SCAN+rVV10, 1.4 in PBEsol and 0 in the LDA. Its own record lists a doubt.", "r²SCAN+rVV10": 5.2, "PBEsol": 2.8, "LDA": 7.3}, {"member": "n = 1 in 8 formula units, Ti₇MgH₂O₁₆", "note": "By formal charges, its ions' shifts give a polarisation in µC/cm² of 13 in r²SCAN+rVV10, 14.2 in PBEsol and 10.1 in the LDA.", "r²SCAN+rVV10": 17.2, "PBEsol": 16.1, "LDA": 17.0}], "agreement": {"margin": 0.4, "all methods": {"on_each_member's_sign": {"agree": 3, "disagree": 0}, "on_each_pair's_order": {"agree": 3, "disagree": 0}}, "PBEsol against r²SCAN+rVV10": {"on_each_member's_sign": {"agree": 3, "disagree": 0}, "on_each_pair's_order": {"agree": 3, "disagree": 0}, "mean_difference": -1.5, "mean_absolute_difference_as_percent_of_the_mean_size": 17.6, "mean_absolute_difference_in_changes_between_members_as_percent_of_their_mean_size": 9.9}, "LDA against r²SCAN+rVV10": {"on_each_member's_sign": {"agree": 3, "disagree": 0}, "on_each_pair's_order": {"agree": 3, "disagree": 0}, "mean_difference": 0.967, "mean_absolute_difference_as_percent_of_the_mean_size": 12.9, "mean_absolute_difference_in_changes_between_members_as_percent_of_their_mean_size": 16.3}}}, {"quantity": "the permittivity between fields of ±1 MV/cm along the most polarisable axis", "methods_and_checks": [{"for": ["n = 0"], "about": "DFT in VASP at 0 K, in small ordered cells, from structures that the learned potential PET-MAD proposed. Each functional has its own relaxations. Of the checks against measurements that bear on such cells, r²SCAN+rVV10 passed none and missed 1, as the members' records say."}, {"for": ["n = 1 in 16 formula units, Ti₁₅MgH₂O₃₂", "n = 1 in 8 formula units, Ti₇MgH₂O₁₆"], "about": "DFT in VASP at 0 K, in small ordered cells, from structures that the learned potential PET-MAD proposed. Each functional has its own relaxations. Of the checks against measurements that bear on such cells, r²SCAN+rVV10 passed none and missed 1, as the members' records say. A doped cell is one arrangement in one shape of cell, either of which can decide the sign of a change."}], "members": [{"member": "n = 0", "note": "Its own record lists a doubt.", "r²SCAN+rVV10": 304.0, "PBEsol": 415.0, "LDA": 272.0}, {"member": "n = 1 in 16 formula units, Ti₁₅MgH₂O₃₂", "note": "Its own record lists a doubt.", "r²SCAN+rVV10": 210.0, "PBEsol": 270.0, "LDA": 183.0}, {"member": "n = 1 in 8 formula units, Ti₇MgH₂O₁₆", "r²SCAN+rVV10": 88.8, "PBEsol": 101.0, "LDA": 84.1}], "agreement": {"margin": 8.2, "all methods": {"on_each_member's_sign": {"agree": 3, "disagree": 0}, "on_each_pair's_order": {"agree": 3, "disagree": 0}}, "PBEsol against r²SCAN+rVV10": {"on_each_member's_sign": {"agree": 3, "disagree": 0}, "on_each_pair's_order": {"agree": 3, "disagree": 0}, "mean_difference": 61.1, "mean_absolute_difference_as_percent_of_the_mean_size": 30.4, "mean_absolute_difference_in_changes_between_members_as_percent_of_their_mean_size": 45.9}, "LDA against r²SCAN+rVV10": {"on_each_member's_sign": {"agree": 3, "disagree": 0}, "on_each_pair's_order": {"agree": 3, "disagree": 0}, "mean_difference": -21.2, "mean_absolute_difference_as_percent_of_the_mean_size": 10.6, "mean_absolute_difference_in_changes_between_members_as_percent_of_their_mean_size": 12.7}}}, {"quantity": "the gap, in eV", "methods_and_checks": [{"for": ["n = 0"], "about": "DFT in VASP at 0 K, in small ordered cells, from structures that the learned potential PET-MAD proposed. Each functional has its own relaxations, but for the hybrids and any G₀W₀, which are on the r²SCAN+rVV10 structures. Of the checks against measurements that bear on such cells, HSE06 passed 1 and missed none, as the members' records say."}, {"for": ["n = 1 in 16 formula units, Ti₁₅MgH₂O₃₂", "n = 1 in 8 formula units, Ti₇MgH₂O₁₆"], "about": "DFT in VASP at 0 K, in small ordered cells, from structures that the learned potential PET-MAD proposed. Each functional has its own relaxations, but for the hybrids and any G₀W₀, which are on the r²SCAN+rVV10 structures. Of the checks against measurements that bear on such cells, HSE06 passed 1 and missed none, as the members' records say. A doped cell is one arrangement in one shape of cell, either of which can decide the sign of a change."}], "members": [{"member": "n = 0", "note": "Its own record lists a doubt.", "r²SCAN+rVV10": 2.21, "PBEsol": 1.87, "LDA": 1.84, "HSE06": 3.4, "dielectric-dependent hybrid": 3.0, "G₀W₀": 3.56}, {"member": "n = 1 in 16 formula units, Ti₁₅MgH₂O₃₂", "note": "Its own record lists a doubt.", "r²SCAN+rVV10": 2.41, "PBEsol": 2.07, "LDA": 2.07, "HSE06": 3.61, "dielectric-dependent hybrid": 3.33}, {"member": "n = 1 in 8 formula units, Ti₇MgH₂O₁₆", "r²SCAN+rVV10": 2.79, "PBEsol": 2.45, "LDA": 2.45, "HSE06": 3.98, "dielectric-dependent hybrid": 3.84}], "agreement": {"margin": 0.02, "all methods": {"on_each_member's_sign": {"agree": 3, "disagree": 0}, "on_each_pair's_order": {"agree": 3, "disagree": 0}}, "PBEsol against r²SCAN+rVV10": {"on_each_member's_sign": {"agree": 3, "disagree": 0}, "on_each_pair's_order": {"agree": 3, "disagree": 0}, "mean_difference": -0.34, "mean_absolute_difference_as_percent_of_the_mean_size": 13.8, "mean_absolute_difference_in_changes_between_members_as_percent_of_their_mean_size": 0.0}, "LDA against r²SCAN+rVV10": {"on_each_member's_sign": {"agree": 3, "disagree": 0}, "on_each_pair's_order": {"agree": 3, "disagree": 0}, "mean_difference": -0.35, "mean_absolute_difference_as_percent_of_the_mean_size": 14.2, "mean_absolute_difference_in_changes_between_members_as_percent_of_their_mean_size": 5.2}, "HSE06 against r²SCAN+rVV10": {"on_each_member's_sign": {"agree": 3, "disagree": 0}, "on_each_pair's_order": {"agree": 3, "disagree": 0}, "mean_difference": 1.19, "mean_absolute_difference_as_percent_of_the_mean_size": 48.3, "mean_absolute_difference_in_changes_between_members_as_percent_of_their_mean_size": 1.7}, "dielectric-dependent hybrid against r²SCAN+rVV10": {"on_each_member's_sign": {"agree": 3, "disagree": 0}, "on_each_pair's_order": {"agree": 3, "disagree": 0}, "mean_difference": 0.92, "mean_absolute_difference_as_percent_of_the_mean_size": 37.2, "mean_absolute_difference_in_changes_between_members_as_percent_of_their_mean_size": 44.8}}}]}